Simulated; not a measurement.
{"formula": "AgBiCl4", "space_group": "C2/c", "property": "Bader charges", "method": {"name": "r²SCAN+rVV10, with Bader's analysis of the density", "program": "our DFT code", "known_error": "In our tests on over 100 crystals, our DFT code's and VASP's mean charges of an element differed by 0.01 e in the median, and by about 0.3 e at most, in perchlorates, where our DFT code's match a calculation with all the electrons."}, "notes": ["A Bader charge is not an oxidation state: in a salt it's usually smaller, and in an alloy it also counts how the atoms share the space.", "Our own script averages the atoms' charges, and gives any maximum of the density on a bond between two like atoms of a non-metal or metalloid to those atoms.", "The values leave out spin–orbit coupling.", "The remaining notes are on the crystal's structure and ground state.", "r²SCAN+rVV10 puts Cu's and Ag's filled d levels too high, so such a compound's gap is typically 1 to 2 eV too narrow, and can close.", "With spin–orbit coupling a gap in r²SCAN+rVV10 is usually too narrow, so it needn't be nearer the real one than the gap without."], "values": {"mean_charges_e": {"Ag": 0.62, "Bi": 1.73, "Cl": -0.59}, "mean_basin_volumes_Å3": {"Ag": 19.4, "Bi": 20.3, "Cl": 31.6}}, "structure": {"cell": {"a": 7.559, "b": 16.102, "c": 6.72, "beta": 123.91}, "sites": [["Ag", "4e", 0, 0.0591, 0.25], ["Bi", "4e", 0, 0.8196, 0.25], ["Cl", "8f", 0.2398, 0.0666, 0.734], ["Cl", "8f", 0.2428, 0.1872, 0.2385]], "relaxed_in": "r²SCAN+rVV10", "starting_structure": "a calculated one from the Alexandria database"}, "ground_state": {"method": "r²SCAN+rVV10", "program": "our DFT code", "energy_above_hull_meV_per_atom": 32, "magnetic_order": "none"}, "notes_on_the_results": {"notes": ["The basins leave out 2% of the cell, where the density is under 0.001 electrons per bohr³."]}, "run_times": {"this_property": ["Our DFT code, r²SCAN+rVV10 single point with Bader charges (12 atoms, 120 k-points): 22 s on 16 vCPUs (Intel Xeon)."]}}